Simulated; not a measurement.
{"defect": "a vacancy of S", "passivant": "2 H", "place": "1.5 Å into the monolayer WS₂ from interface 1, monolayer WS₂ under amorphous HfO₂", "stack": "amorphous HfO₂ on monolayer WS₂", "series": ["the passivants of one S vacancy (at S7, a vacancy of S) in a stack of amorphous HfO₂ on monolayer WS₂, by the passivant", "2 H, at the vacancy that S7 leaves in a stack of amorphous HfO₂ on monolayer MoS₂, and in stacks of the same bonding, by the sheet's metal"], "model": "The clean cell has 198 atoms and is 12.7 × 11.0 Å in the plane. It repeats 6 Å of monolayer WS₂ and 13 Å of amorphous HfO₂, with no vacuum. The periodic stack alternates unstrained monolayer WS₂ with amorphous HfO₂, whose outermost O atoms are 11 Å apart, across van der Waals gaps. One S atom has a weak bond of 2.9 Å to an exposed Hf. The oxide's faces have 2.9 hydroxyl groups per nm². The oxide was melted and quenched alone, between flat walls, on the learned potential NEP89, and then annealed on the learned potential PET-MAD, while a restraint kept the film from polarising along the normal. This one was chosen from 8 that r²SCAN+rVV10 relaxed, by their energies, gaps, built-in fields and odd coordinations. It was made with Mo, of which W then replaced all. r²SCAN+rVV10 aged it by keeping whichever of 294 local disturbances lowered it without ordering the glass further, and relaxed its atoms and its period. It is one model of many possible local structures.", "method": "Plane-wave PAW DFT in our DFT code, with waves that fade out about a cutoff of 510 eV and end at 561, the one k-point (¼, ¼, ¼) and 0.01 eV of Gaussian smearing. The meta-GGA r²SCAN and the screened hybrid HSE06 each relaxed all the atoms, at a fixed lattice. In this stack r²SCAN has rVV10 and HSE06 has D3(BJ), and the others have no dispersion. In the model that corrects for periodic images, the sheet has its bulk crystal's permittivities over one layer's spacing, and a further 0.6 Å of vacuum, with smoothed edges, parts it from the insulator on each side. That width was fitted to the far atoms' potentials in 58 charged states of such stacks with glasses, and in five with h-BN. The learned potential PET-MAD, which knows no charge, relaxed 48 starts of the bare defect and 56 with the passivant, and proposed their forms. Rough neutral single points, and then the relaxed states' orbitals, suggested which charges could be stable with the Fermi level between about -0.3 and 2.3 eV on HSE06's scale below. No charge past ±4 was tried, nor past ±2 in a cell that differs from the clean one only by an O atom or an added H. r²SCAN relaxed the likeliest forms, and any that were built by rule, with the charge +2, +1, 0, −1, −2, −3 or −4 when bare and +3, +2, +1, 0, −1, −2, −3 or −4 with the passivant. In each charge that the bare defect or the passivated one held, it also relaxed any new form among the lowest two that another learned potential found from those forms and 32 or more distortions. For the bare and the passivated defect that search had two rounds, whose starts and forms are counted together, repeats included. The second had more and other distortions, and handed up to twice as many forms to r²SCAN. HSE06 relaxed the lowest of them, and further starts. Each charge's lowest state was then solved again with a free spin and a search for lower electronic states. A charge counts only if it stays at the defect, and its periodic images are removed by this study's own solution of Komsa and Pasquarello's model for layered dielectrics. The single points are only of the charges that HSE06 holds. So small a cell can't show a shallow level. A layer's band edges are calculated apart, in the same functional on a k-mesh, and lined up by the potential at its inner atoms. They are the bulk material's, and lack a thin layer's confinement, though a monolayer's are those of the lone sheet. A crystal's have r²SCAN's shift from spin–orbit coupling, which nothing else has, and a glass's lie in the tails of its bands. No energy has vibrations or temperature.", "known_errors": "Against 10 measured activation energies of H₂'s reaction with dangling bonds and of the H's loss, with zero-point terms, HSE06 was 0.35 eV off on average (16% of their size). That missed our marks, but beat predicting no change between like cases. The others' mean misses were: HISS 0.36 eV (17%), r²SCAN 0.39 eV (18%). At the Si and Ge of a channel, its barriers counted from H₂ in the gas were on average 0.33 eV too low (21%), and its energies to free an H atom 0.48 eV too high (18%). Some of the measured barriers count from H₂ dissolved in the oxide, which could move that first error by 0.1 eV (6%) either way. Those are all in Si, SiGe, SiC or SiO₂, and no other material's, passivant's or step's energy was checked. r²SCAN's anharmonic X–H stretches were on average 2.6% from 12 measured ones, some of them on free surfaces. That failed our check, as it did no better between like cases than predicting no change. Against 10 measured levels of dangling bonds at Si and SiC under SiO₂, HSE06 was 0.58 eV off on average (28% of the gap). That failed our check, as it did no better between like cases than predicting no change. On Si its +1/0 levels were on average 0.31 eV too low (28%), and its 0/−1 levels 0.13 eV too high (12%). On SiC those of a C adatom over a second-layer C, which may not be the measured centre, were 2.01 eV too high (62%). Against 46 measured levels of main-group defects in bulk crystals, placed in the middle of such stacks' channels, HSE06 gave a value for 43, and was 0.13 eV off on average (7% of the gap). That missed our marks, but beat predicting no change between like cases. Against 24 measured levels of transition metals placed likewise, HSE06 was 0.18 eV off on average (13% of the gap). That passed our check. Against 9 measured levels in insulators, which are less surely assigned, HSE06 gave a value for 7, and was 0.54 eV off on average (8% of the insulator's calculated gap), mostly too low. That missed our marks, but beat predicting no change between like cases. Against 36 measured valence offsets at insulators, HSE06 was 0.73 eV off on average (36% of their size), mostly too low. That missed our marks, but beat predicting no change between like cases. HSE06's isotropic hyperfine couplings were a median of 22% from 9 measured ones. That missed our marks, but beat predicting no change between like cases. A 4×4 k-mesh moved r²SCAN's formation energies of seven defects by up to 0.03 eV (about 1%) in a stack on Si that is 12 Å wide, and a Si vacancy's by 0.18 eV (about 5%) in one of 11 Å. The search for forms had one round unless the method says two, and it can miss a lower one, above all in a glass. After one round, a harder search put some charge over 0.1 eV lower in r²SCAN in 18 of 70 random defects, by 0.55 eV on average (19% of those formation energies) and up to 1.3. After two, a third round did so in 8 of 50 others, by 0.47 eV on average (23% of those formation energies) and up to 1.0. A state with fewer than two unpaired electrons had our DFT code's light search for lower electronic states, and its standard one lowered none of 180 such states. In 139 defects, VASP's r²SCAN levels on the same structures differed by 0.02 eV on average (0.8% of the first layer's HSE06 gap). In 73 cases drawn at random, a wider search from another seed found a passivated form over 0.1 eV lower in r²SCAN for 21, by up to 3.44 eV (74% of its binding energy). In 69 cases, VASP's r²SCAN binding energy on the same structures differed by 0.03 eV on average (0.5%).", "notes": ["In HSE06's charge +2 the passivant has left the vacancy's neighbours, and bonds only to O160 and O124. That charge's energies and levels are those of the open vacancy with the passivant beside it.", "In HSE06's charge +1 the passivant has left the vacancy's neighbours, and bonds only to O160 and O124. That charge's energies and levels are those of the open vacancy with the passivant beside it.", "The lone interstitial: In HSE06's charge +1 it brings the new bond O160–H199.", "At a level outside the gap of monolayer WS₂, one of the two charges would in time give its carrier to those bands. It stays at the defect here, since this thin cell's gap is wider or its own atoms hold it.", "With the passivant: In charge +2 and +1 the atoms ended in different forms in HSE06 and r²SCAN, so part of their difference is one of structure.", "With the passivant: In charge +2 it lies 0.1 Å into the monolayer WS₂ from interface 1, monolayer WS₂ under amorphous HfO₂.", "With the passivant: In charge +1 it lies 0.1 Å into the monolayer WS₂ from interface 1, monolayer WS₂ under amorphous HfO₂.", "With the passivant: In charge 0 it lies 2.4 Å into the monolayer WS₂ from interface 2, monolayer WS₂ over amorphous HfO₂.", "With the passivant: In r²SCAN charge 0 has another spin than in HSE06."], "conventions": "Edges, levels and orbitals count from each functional's own valence edge of monolayer WS₂, where that layer comes nearest to the bare defect, though a lone interstitial inside that layer counts from the edge at its own place. A built-in field makes that edge vary with depth, which moves any energy that changes the charge. A binding energy is what it takes to remove the passivant, and a reaction energy is negative where passivation gives energy off. An energy at an edge or at mid-gap has the Fermi level there in monolayer WS₂, and each defect in its lowest held charge. Atoms keep their numbers in the clean stack, added ones follow those, and z runs across the layers. Each near atom is at its periodic image nearest the defect, so a bond may cross the cell's edge. An IAO charge is an atom's charge in our DFT code's intrinsic atomic orbitals.", "band_edges_eV": {"HSE06": {"monolayer WS₂": {"valence": 0.0, "conduction": 2.07}, "amorphous HfO₂": {"valence": -1.26, "conduction": 4.3}}, "HISS": {"monolayer WS₂": {"valence": 0.0, "conduction": 2.15}, "amorphous HfO₂": {"valence": -1.71, "conduction": 4.65}}, "TASK": {"monolayer WS₂": {"valence": 0.0, "conduction": 1.78}, "amorphous HfO₂": {"valence": -0.72, "conduction": 4.6}}, "r²SCAN": {"monolayer WS₂": {"valence": 0.0, "conduction": 1.71}, "amorphous HfO₂": {"valence": -0.78, "conduction": 3.64}}}, "binding_energy_eV": {"against 2 free H atoms": {"with both in charge 0": {"HSE06": 5.7, "HISS": 5.79, "r²SCAN": 5.43}, "with both in charge −1": {"HSE06": 5.22, "HISS": 5.0, "r²SCAN": 5.09}, "with both in charge −2": {"HSE06": 5.08, "HISS": 4.84, "r²SCAN": 4.98}, "at the valence edge": {"HSE06": 8.56, "HISS": 8.69, "r²SCAN": 7.86}, "at mid-gap": {"HSE06": 6.49, "HISS": 6.54, "r²SCAN": 6.15}, "at the conduction edge": {"HSE06": 5.22, "HISS": 5.11, "r²SCAN": 5.09}}, "against 2 separate atoms of interstitial H, as found at one place 0.4 Å into the monolayer WS₂": {"at the valence edge, where HSE06 gives that the charge +1": {"HSE06": -0.25, "r²SCAN": -0.22}, "at mid-gap, where HSE06 gives that the charge +1": {"HSE06": -0.25, "r²SCAN": -0.22}, "at the conduction edge, where HSE06 gives that the charge +1": {"HSE06": 0.55, "r²SCAN": 0.44}}}, "reaction_energy_at_mid-gap_eV": {"exchanging atoms with H₂ molecules": {"HSE06": -1.96, "HISS": -2.01, "r²SCAN": -1.48}}, "effect on the gap of monolayer WS₂": {"bare, it has a deep level in the gap; with the passivant, it has a deep level in the gap, but in charge +2 and +1 the passivant has left the vacancy": ["HSE06", "HISS", "TASK", "r²SCAN"]}, "lowest_held_charges_as_the_Fermi_level_rises_through_that_gap": {"bare": {"HSE06": ["0", "−1"], "HISS": ["0", "−1"], "TASK": ["0", "−1"], "r²SCAN": ["0", "−1"]}, "passivated": {"HSE06": ["+2", "+1", "0", "−1"], "HISS": ["+2", "+1", "0"], "TASK": ["+2", "+1", "0"], "r²SCAN": ["+2", "+1", "0", "−1"]}}, "charge_transition_levels_eV": {"bare": {"0/−1": {"HSE06": 1.53, "HISS": 1.48, "TASK": 1.54, "r²SCAN": 1.34}, "−1/−2": {"HSE06": 2.16, "HISS": 2.26, "TASK": 2.14, "r²SCAN": 1.92}}, "passivated": {"+2/+1": {"HSE06": 1.31, "HISS": 1.26, "TASK": 1.28, "r²SCAN": 1.13}, "+1/0": {"HSE06": 1.55, "HISS": 1.65, "TASK": 1.45, "r²SCAN": 1.29}, "0/−1": {"HSE06": 2.0, "HISS": 2.26, "TASK": 1.81, "r²SCAN": 1.68}, "−1/−2": {"HSE06": 2.29, "HISS": 2.42, "TASK": 2.29, "r²SCAN": 2.03}}}, "agreement_of_the_functionals": {"spread_of_the_binding_energy_at_mid-gap": "0.39 eV, or 6% of HSE06's binding energy", "all_give_the_reaction_with_the_elements_one_sign": true}, "bare_at_mid-gap_in_HSE06": [{"charge": "0", "net_spin_moment_mu_B": 0, "atoms": [{"atom": "W20", "bonds_angstrom": {"S8": 2.369, "S11": 2.381, "S22": 2.386, "S21": 2.392, "S10": 2.395}, "iao_charge": 0.4, "iao_charge_in_the_clean_stack": 0.43}, {"atom": "W6", "bonds_angstrom": {"S8": 2.37, "S3": 2.384, "S28": 2.387, "S2": 2.391, "S27": 2.397}, "iao_charge": 0.4, "iao_charge_in_the_clean_stack": 0.43}, {"atom": "W17", "bonds_angstrom": {"S8": 2.373, "S40": 2.379, "S19": 2.392, "S18": 2.394, "S39": 2.404}, "iao_charge": 0.38, "iao_charge_in_the_clean_stack": 0.42}], "distances_across_the_defect_angstrom": {"W20–W17": 3.04, "W6–W17": 3.04, "W20–W6": 3.05}, "largest_move_of_a_host_atom_angstrom": {"within 5 Å": 0.15, "beyond": 0.09}, "localised_orbitals": [{"eV": 1.75, "spin": "both", "filling": 0.0, "share_on_the_near_atoms": 0.71, "largest_shares": {"W17": 0.21, "W20": 0.17, "W6": 0.16}}, {"eV": 1.78, "spin": "both", "filling": 0.0, "share_on_the_near_atoms": 0.73, "largest_shares": {"W6": 0.2, "W20": 0.19, "W17": 0.15}}], "included_correction_for_periodic_images_eV": 0.0}], "passivated_in_HSE06": [{"charge": "+2", "net_spin_moment_mu_B": 0, "atoms": [{"atom": "H199", "bonds_angstrom": {"O160": 0.97}, "iao_charge": 0.35}, {"atom": "H200", "bonds_angstrom": {"O124": 0.964}, "iao_charge": 0.39}, {"atom": "W20", "bonds_angstrom": {"S8": 2.37, "S22": 2.383, "S11": 2.385, "S21": 2.394, "S10": 2.395}, "iao_charge": 0.4, "iao_charge_in_the_clean_stack": 0.43}, {"atom": "W6", "bonds_angstrom": {"S8": 2.366, "S28": 2.384, "S3": 2.387, "S2": 2.388, "S27": 2.398}, "iao_charge": 0.39, "iao_charge_in_the_clean_stack": 0.43}, {"atom": "W17", "bonds_angstrom": {"S8": 2.376, "S40": 2.377, "S19": 2.39, "S18": 2.399, "S39": 2.405}, "iao_charge": 0.39, "iao_charge_in_the_clean_stack": 0.42}], "distances_across_the_defect_angstrom": {"W6–W17": 3.03, "W20–W17": 3.03, "W20–W6": 3.04}, "new_bonds_angstrom": {"O124–H200": 0.96, "O160–H199": 0.97}, "largest_move_of_a_host_atom_angstrom": {"within 5 Å": 0.29, "beyond": 0.22}, "localised_orbitals": [{"eV": 1.6, "spin": "both", "filling": 0.0, "share_on_the_near_atoms": 0.66, "largest_shares": {"W20": 0.2, "W17": 0.17, "W6": 0.16}}, {"eV": 1.63, "spin": "both", "filling": 0.0, "share_on_the_near_atoms": 0.67, "largest_shares": {"W6": 0.2, "W17": 0.19, "W20": 0.16}}], "included_correction_for_periodic_images_eV": 0.23, "near_atoms_angstrom": {"S8": [-0.49, 0.37, -0.98], "W17": [1.02, -0.5, 0.63], "W6": [-2.01, -0.51, 0.61], "W20": [-0.49, 2.13, 0.62], "S40": [1.1, -2.34, -0.87], "S19": [2.67, 0.35, -0.87], "S28": [-2.08, -2.34, -0.91], "S39": [1.04, -2.31, 2.22], "S22": [1.07, 3.11, -0.89], "S18": [2.58, 0.38, 2.23], "S3": [-3.66, 0.34, -0.88], "S27": [-2.04, -2.31, 2.2], "S11": [-2.06, 3.11, -0.89], "S21": [1.04, 3.06, 2.2], "H197": [1.04, -1.71, -3.53], "S2": [-3.58, 0.36, 2.18], "O114": [1.04, 0.46, -4.08], "S10": [-2.03, 3.06, 2.2], "O109": [0.87, -2.6, -3.87], "H200": [0.27, 0.18, 4.76], "H199": [-2.64, 0.82, 3.97], "O154": [-1.43, -0.57, -4.69], "Hf57": [-0.53, 1.35, -4.88], "Hf62": [2.98, 0.46, -4.48], "O160": [-2.28, 0.95, 4.86], "O124": [0.38, 0.04, 5.71], "Hf87": [-0.88, -2.57, -5.15], "O131": [3.32, -1.55, -4.84], "O115": [0.94, -1.77, -6.34]}}, {"charge": "+1", "net_spin_moment_mu_B": 1, "atoms": [{"atom": "H199", "bonds_angstrom": {"O160": 0.973}, "iao_charge": 0.35}, {"atom": "H200", "bonds_angstrom": {"O124": 0.965}, "iao_charge": 0.39}, {"atom": "W20", "bonds_angstrom": {"S11": 2.366, "S8": 2.376, "S10": 2.389, "S22": 2.392, "S21": 2.402}, "iao_charge": 0.35, "iao_charge_in_the_clean_stack": 0.43}, {"atom": "W6", "bonds_angstrom": {"S8": 2.366, "S28": 2.386, "S27": 2.395, "S2": 2.396, "S3": 2.41, "W17": 2.965}, "iao_charge": 0.37, "iao_charge_in_the_clean_stack": 0.43}, {"atom": "W17", "bonds_angstrom": {"S40": 2.353, "S8": 2.381, "S39": 2.393, "S18": 2.413, "S19": 2.419, "W6": 2.965}, "iao_charge": 0.34, "iao_charge_in_the_clean_stack": 0.42}], "distances_across_the_defect_angstrom": {"W6–W17": 2.97, "W20–W6": 3.05, "W20–W17": 3.15}, "new_bonds_angstrom": {"O124–H200": 0.96, "O160–H199": 0.97}, "largest_move_of_a_host_atom_angstrom": {"within 5 Å": 0.31, "beyond": 0.23}, "hirshfeld_spins": {"W20": 0.49, "W17": 0.34}, "hyperfine_couplings_MHz": [{"atom": "W6", "isotope": "W-183", "isotropic": -47.7, "principal_values": [-58.1, -46.1, -38.9]}, {"atom": "W20", "isotope": "W-183", "isotropic": -8.8, "principal_values": [-41.4, -1.5, 16.4]}, {"atom": "W17", "isotope": "W-183", "isotropic": -15.7, "principal_values": [-39.0, -6.4, -1.8]}, {"atom": "S19", "isotope": "S-33", "isotropic": 1.5, "principal_values": [-1.5, -0.5, 6.5]}], "localised_orbitals": [{"eV": -0.29, "spin": "up", "filling": 1.0, "share_on_the_near_atoms": 0.49, "largest_shares": {"W17": 0.16, "W20": 0.14, "W6": 0.1, "S8": 0.07}}, {"eV": -0.14, "spin": "down", "filling": 1.0, "share_on_the_near_atoms": 0.46, "largest_shares": {"W6": 0.14, "W17": 0.12, "W20": 0.11, "S8": 0.07}}, {"eV": 1.19, "spin": "up", "filling": 1.0, "share_on_the_near_atoms": 0.7, "largest_shares": {"W20": 0.28, "W17": 0.22, "W6": 0.07}}, {"eV": 2.3, "spin": "down", "filling": 0.0, "share_on_the_near_atoms": 0.57, "largest_shares": {"W20": 0.2, "W17": 0.14, "W6": 0.12, "W9": 0.04}}, {"eV": 2.31, "spin": "up", "filling": 0.0, "share_on_the_near_atoms": 0.66, "largest_shares": {"W6": 0.29, "W17": 0.15, "W20": 0.1}}, {"eV": 2.4, "spin": "down", "filling": 0.0, "share_on_the_near_atoms": 0.64, "largest_shares": {"W6": 0.23, "W17": 0.17, "W20": 0.1}}], "included_correction_for_periodic_images_eV": -0.09}, {"charge": "0", "net_spin_moment_mu_B": 2, "atoms": [{"atom": "H199", "bonds_angstrom": {"O114": 0.977}, "iao_charge": 0.39}, {"atom": "H200", "bonds_angstrom": {"W6": 2.016, "W20": 2.048, "W17": 2.051}, "bond_angles_degrees": [99.2, 100.8, 101.0], "iao_charge": -0.18}, {"atom": "W20", "bonds_angstrom": {"H200": 2.048, "S11": 2.384, "S22": 2.387, "S8": 2.395, "S21": 2.395, "S10": 2.398}, "iao_charge": 0.4, "iao_charge_in_the_clean_stack": 0.43}, {"atom": "W6", "bonds_angstrom": {"H200": 2.016, "S3": 2.386, "S28": 2.389, "S2": 2.397, "S8": 2.397, "S27": 2.404}, "iao_charge": 0.39, "iao_charge_in_the_clean_stack": 0.43}, {"atom": "W17", "bonds_angstrom": {"H200": 2.051, "S40": 2.381, "S19": 2.394, "S18": 2.396, "S8": 2.398, "S39": 2.411}, "iao_charge": 0.39, "iao_charge_in_the_clean_stack": 0.42}], "distances_across_the_defect_angstrom": {"W20–W17": 3.12, "W6–W17": 3.13, "W20–W6": 3.14}, "new_bonds_angstrom": {"W6–H200": 2.02, "W17–H200": 2.05, "W20–H200": 2.05, "O114–H199": 0.98}, "largest_move_of_a_host_atom_angstrom": {"within 5 Å": 1.1, "beyond": 0.51}, "hirshfeld_spins": {"W17": 0.56, "W20": 0.55, "W6": 0.52}, "hyperfine_couplings_MHz": [{"atom": "H200", "isotope": "H-1", "isotropic": -51.7, "principal_values": [-64.3, -46.0, -44.7]}, {"atom": "W17", "isotope": "W-183", "isotropic": -14.7, "principal_values": [-33.2, -7.9, -3.0]}, {"atom": "W20", "isotope": "W-183", "isotropic": -11.1, "principal_values": [-29.3, -4.5, 0.5]}, {"atom": "W6", "isotope": "W-183", "isotropic": -8.5, "principal_values": [-25.9, -2.2, 2.5]}], "localised_orbitals": [{"eV": 1.18, "spin": "up", "filling": 1.0, "share_on_the_near_atoms": 0.72, "largest_shares": {"W17": 0.29, "W6": 0.13, "H200": 0.11, "W20": 0.08}}, {"eV": 1.23, "spin": "up", "filling": 1.0, "share_on_the_near_atoms": 0.71, "largest_shares": {"W20": 0.25, "W6": 0.19, "H200": 0.11, "W17": 0.05}}, {"eV": 2.52, "spin": "down", "filling": 0.0, "share_on_the_near_atoms": 0.6, "largest_shares": {"W6": 0.17, "W17": 0.13, "W20": 0.09, "H200": 0.09}}, {"eV": 2.56, "spin": "down", "filling": 0.0, "share_on_the_near_atoms": 0.59, "largest_shares": {"W20": 0.16, "W17": 0.15, "H200": 0.09, "W6": 0.07}}], "included_correction_for_periodic_images_eV": -0.08}, {"charge": "−1", "net_spin_moment_mu_B": 1, "atoms": [{"atom": "H199", "bonds_angstrom": {"W20": 1.859, "W17": 1.873}, "bond_angles_degrees": [112.6], "iao_charge": -0.15}, {"atom": "H200", "bonds_angstrom": {"W6": 1.683}, "iao_charge": -0.12}, {"atom": "W20", "bonds_angstrom": {"H199": 1.859, "S22": 2.376, "S8": 2.38, "S21": 2.385, "S10": 2.399, "S11": 2.402}, "iao_charge": 0.42, "iao_charge_in_the_clean_stack": 0.43}, {"atom": "W6", "bonds_angstrom": {"H200": 1.683, "S2": 2.381, "S27": 2.388, "S3": 2.396, "S28": 2.406, "S8": 2.416}, "iao_charge": 0.33, "iao_charge_in_the_clean_stack": 0.43}, {"atom": "W17", "bonds_angstrom": {"H199": 1.873, "S8": 2.38, "S18": 2.384, "S19": 2.384, "S40": 2.399, "S39": 2.405}, "iao_charge": 0.41, "iao_charge_in_the_clean_stack": 0.42}], "distances_across_the_defect_angstrom": {"W20–W17": 3.1, "W6–W17": 3.26, "W20–W6": 3.28}, "new_bonds_angstrom": {"W6–H200": 1.68, "W17–H199": 1.87, "W20–H199": 1.86}, "largest_move_of_a_host_atom_angstrom": {"within 5 Å": 0.09, "beyond": 0.2}, "hirshfeld_spins": {"W17": 0.42, "W20": 0.4, "W32": -0.09}, "hyperfine_couplings_MHz": [{"atom": "H199", "isotope": "H-1", "isotropic": -68.5, "principal_values": [-85.3, -80.0, -40.1]}, {"atom": "W17", "isotope": "W-183", "isotropic": -29.9, "principal_values": [-60.4, -20.9, -8.4]}, {"atom": "W20", "isotope": "W-183", "isotropic": -25.3, "principal_values": [-54.3, -16.8, -4.9]}, {"atom": "W6", "isotope": "W-183", "isotropic": -10.6, "principal_values": [-14.9, -11.1, -5.7]}], "localised_orbitals": [{"eV": -0.15, "spin": "up", "filling": 1.0, "share_on_the_near_atoms": 0.61, "largest_shares": {"W6": 0.12, "W9": 0.06, "W20": 0.06, "W38": 0.05}}, {"eV": -0.06, "spin": "down", "filling": 1.0, "share_on_the_near_atoms": 0.65, "largest_shares": {"W6": 0.13, "W20": 0.08, "W9": 0.07, "W17": 0.04}}, {"eV": 0.11, "spin": "down", "filling": 1.0, "share_on_the_near_atoms": 0.57, "largest_shares": {"W6": 0.08, "W17": 0.07, "W20": 0.06, "W38": 0.06}}, {"eV": 1.28, "spin": "up", "filling": 1.0, "share_on_the_near_atoms": 0.84, "largest_shares": {"W17": 0.24, "W20": 0.23, "H199": 0.09, "S19": 0.04}}, {"eV": 2.49, "spin": "down", "filling": 0.0, "share_on_the_near_atoms": 0.7, "largest_shares": {"W17": 0.17, "W20": 0.16, "W6": 0.06, "H199": 0.06}}], "included_correction_for_periodic_images_eV": 0.01}, {"charge": "−2", "net_spin_moment_mu_B": 0, "atoms": [{"atom": "H199", "bonds_angstrom": {"W20": 1.853, "W17": 1.897}, "bond_angles_degrees": [115.0], "iao_charge": -0.14}, {"atom": "H200", "bonds_angstrom": {"W6": 1.68}, "iao_charge": -0.11}, {"atom": "W20", "bonds_angstrom": {"H199": 1.853, "S22": 2.376, "S8": 2.384, "S21": 2.388, "S11": 2.39, "S10": 2.391}, "iao_charge": 0.34, "iao_charge_in_the_clean_stack": 0.43}, {"atom": "W6", "bonds_angstrom": {"H200": 1.68, "S2": 2.378, "S27": 2.387, "S3": 2.402, "S8": 2.416, "S28": 2.421}, "iao_charge": 0.31, "iao_charge_in_the_clean_stack": 0.43}, {"atom": "W17", "bonds_angstrom": {"H199": 1.897, "S40": 2.375, "S8": 2.384, "S18": 2.39, "S39": 2.391, "S19": 2.394}, "iao_charge": 0.32, "iao_charge_in_the_clean_stack": 0.42}], "distances_across_the_defect_angstrom": {"W20–W17": 3.16, "W6–W17": 3.25, "W20–W6": 3.27}, "new_bonds_angstrom": {"W6–H200": 1.68, "W17–H199": 1.9, "W20–H199": 1.85}, "largest_move_of_a_host_atom_angstrom": {"within 5 Å": 0.16, "beyond": 0.42}, "localised_orbitals": [{"eV": 0.34, "spin": "both", "filling": 1.0, "share_on_the_near_atoms": 0.62, "largest_shares": {"W6": 0.14, "W20": 0.08, "W9": 0.07, "W17": 0.05}}, {"eV": 0.5, "spin": "both", "filling": 1.0, "share_on_the_near_atoms": 0.58, "largest_shares": {"W6": 0.09, "W17": 0.07, "W38": 0.06, "W9": 0.06}}, {"eV": 0.59, "spin": "both", "filling": 1.0, "share_on_the_near_atoms": 0.62, "largest_shares": {"W32": 0.1, "W20": 0.09, "W17": 0.07, "W6": 0.06}}, {"eV": 2.16, "spin": "both", "filling": 1.0, "share_on_the_near_atoms": 0.81, "largest_shares": {"W17": 0.23, "W20": 0.2, "H199": 0.08, "W6": 0.05}}], "included_correction_for_periodic_images_eV": 0.05}], "hydrogen's_vibrations_in_r²SCAN": {"charge": "+2", "stretches_with_only_that_bond's_atoms_moving_per_cm": [{"bond": "O124–H200", "length_angstrom": 0.97, "with_H": {"harmonic": 3705, "anharmonic_fundamental": 3535}, "with_D": {"harmonic": 2697, "anharmonic_fundamental": 2606}}], "harmonic_modes_of_its_H_with_all_other_atoms_held_per_cm": [462, 552, 775, 874, 3371, 3600], "their_zero_point_energy_eV": {"H": 0.597, "D": 0.422}}, "higher_forms_with_the_passivant": {"charge +2": {"HSE06": [{"eV_higher": 0.06, "net_spin_moment_mu_B": 0, "new_bonds_angstrom": {"Hf77–O121": 2.53, "O160–H199": 0.97, "O183–H200": 0.97}}], "r²SCAN": [{"eV_higher": 0.53, "net_spin_moment_mu_B": 0, "new_bonds_angstrom": {"W6–H200": 2.07, "W17–H200": 2.03, "W20–H200": 2.05, "O114–H199": 0.97}}, {"eV_higher": 0.56, "net_spin_moment_mu_B": 0, "new_bonds_angstrom": {"W6–H200": 2.07, "W17–H200": 2.03, "W20–H200": 2.05, "O114–H199": 0.98}}, {"eV_higher": 0.6, "net_spin_moment_mu_B": 0, "new_bonds_angstrom": {"W6–H200": 2.06, "W17–H200": 2.03, "W20–H200": 2.06, "O114–H199": 0.98}}, {"eV_higher": 3.26, "net_spin_moment_mu_B": 0, "new_bonds_angstrom": {"W6–H199": 2.14, "W6–H200": 1.83, "W9–H200": 1.9, "W17–H199": 1.99, "W20–H199": 2.12, "W20–H200": 1.83}}, {"eV_higher": 3.32, "net_spin_moment_mu_B": 0, "new_bonds_angstrom": {"W6–H200": 2.01, "W17–H199": 1.83, "W17–H200": 2.08, "W20–H199": 1.83, "W20–H200": 2.14, "W32–H199": 1.89}}]}, "charge +1": {"HSE06": [{"eV_higher": 0.05, "net_spin_moment_mu_B": 1, "new_bonds_angstrom": {"Hf77–O121": 2.56, "O160–H199": 0.97, "O183–H200": 0.97}}, {"eV_higher": 0.11, "net_spin_moment_mu_B": 1, "new_bonds_angstrom": {"W6–H200": 1.91, "W20–H200": 1.92, "O114–H199": 0.98}}], "r²SCAN": [{"eV_higher": 0.04, "net_spin_moment_mu_B": 1, "new_bonds_angstrom": {"W6–H200": 1.91, "W20–H200": 1.93, "O114–H199": 0.98}}, {"eV_higher": 0.2, "net_spin_moment_mu_B": 1, "new_bonds_angstrom": {"W6–H200": 1.92, "W20–H200": 1.92, "O114–H199": 0.97}}, {"eV_higher": 2.0, "net_spin_moment_mu_B": 1, "new_bonds_angstrom": {"W6–H199": 1.93, "W6–H200": 1.91, "W17–H199": 1.8, "W20–H200": 1.82}}, {"eV_higher": 2.04, "net_spin_moment_mu_B": 1, "new_bonds_angstrom": {"W6–H200": 1.85, "W9–H200": 1.97, "W17–H199": 1.92, "W20–H199": 1.88, "W20–H200": 1.84}}, {"eV_higher": 2.08, "net_spin_moment_mu_B": 1, "new_bonds_angstrom": {"W6–H200": 1.93, "W17–H199": 1.85, "W20–H199": 1.84, "W20–H200": 1.88, "W32–H199": 1.96}}]}, "charge 0": {"HSE06": [{"eV_higher": 0.05, "net_spin_moment_mu_B": 0, "new_bonds_angstrom": {"W6–H200": 1.78, "W20–H200": 2.21, "O114–H199": 0.98}}], "r²SCAN": [{"eV_higher": 0.01, "net_spin_moment_mu_B": 2, "new_bonds_angstrom": {"W6–H200": 2.02, "W17–H200": 2.05, "W20–H200": 2.04, "O114–H199": 0.98}}, {"eV_higher": 0.38, "net_spin_moment_mu_B": 0, "new_bonds_angstrom": {"W6–H199": 1.86, "W17–H200": 1.69, "W20–H199": 1.86}}]}, "charge −1": {"r²SCAN": [{"eV_higher": 0.34, "net_spin_moment_mu_B": 1, "new_bonds_angstrom": {"W6–H200": 1.83, "W20–H200": 1.98, "O114–H199": 0.98}}]}}, "charges_tried_and_not_held_with_the_passivant": {"HSE06": {"+3": "a hole lay in the stack's own filled states, wholly or in part"}, "r²SCAN": {"+3": "a hole lay in the stack's own filled states, wholly or in part", "−3": "an electron lay in the stack's own empty states, wholly or in part"}}, "run_times": ["r²SCAN relaxation in our DFT code, 39 runs (197 to 199 atoms): 143 to 1,616 s each on 16 vCPUs (AMD EPYC, AMD EPYC 9755, Intel Xeon, Intel Xeon 6975P-C).", "search of the defect's forms with the learned potential PET-MAD, 6 runs (197 to 199 atoms): 118 to 243 s each on 16 vCPUs (AMD EPYC, Intel Xeon).", "r²SCAN single point with a search for lower states in our DFT code, 9 runs (197 to 199 atoms): 217 to 1,332 s each on 16 vCPUs (AMD EPYC, Intel Xeon).", "r²SCAN rough single points on the proposed forms in our DFT code, 12 runs (197 to 199 atoms): 56 to 245 s each on 16 vCPUs (AMD EPYC, AMD EPYC 9755, Intel Xeon, Intel Xeon 6975P-C).", "relaxations with a learned potential, and not DFT, 25 runs (197 to 199 atoms): 5 to 18 s each on one shared H100.", "HSE06 relaxation in our DFT code, 5 runs (198 to 199 atoms): 810 to 1,467 s each on 16 vCPUs (AMD EPYC, AMD EPYC 9755, Intel Xeon).", "HSE06 single point with a search for lower states in our DFT code, 3 runs (197 to 198 atoms): 57 to 67 s each on one H200.", "HSE06 relaxation in our DFT code, 4 runs (197 atoms): 23 to 72 s each on one H200.", "HSE06 relaxation in our DFT code, 11 runs (197 to 199 atoms): 21 to 105 s each on one H100.", "HSE06 single point with a search for lower states in our DFT code, 6 runs (197 to 199 atoms): 59 to 96 s each on one H100.", "HISS single point with a search for lower states in our DFT code, 2 runs (197 atoms): 81 to 99 s each on one H200.", "HISS single point with a search for lower states in our DFT code, 7 runs (197 to 199 atoms): 81 to 162 s each on one H100.", "TASK single point with a search for lower states in our DFT code, 2 runs (197 atoms): 26 to 27 s each on one H200.", "TASK single point with a search for lower states in our DFT code (198 atoms): 602 s on 16 vCPUs (AMD EPYC).", "TASK single point with a search for lower states in our DFT code, 6 runs (197 to 199 atoms): 20 to 34 s each on one H100.", "r²SCAN relaxation in our DFT code, 62 runs (198 to 199 atoms): 16 to 48 s each on one H100.", "r²SCAN single point with a search for lower states in our DFT code, 7 runs (199 atoms): 18 to 28 s each on one H100.", "r²SCAN displacements of hydrogen in our DFT code (199 atoms): 1,006 s on 16 vCPUs (Intel Xeon 6975P-C).", "HSE06 relaxation in our DFT code (199 atoms): 1,988 s on 32 vCPUs (AMD EPYC).", "HSE06 single point with a search for lower states in our DFT code, 3 runs (199 atoms): 1,316 to 3,142 s each on 32 vCPUs (AMD EPYC, Intel Xeon)."]}